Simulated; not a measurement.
{"formula": "C5H6N4O3", "space_group": "P2_1/c", "property": "band gap", "method": {"name": "HSE06, without phonons or spin–orbit coupling, but for the values that name the coupling", "program": "dft", "known_error": ""}, "notes": ["HSE06's band edges were sought on its k-mesh, at points where the ground state's bands lie at or near their edges, and where its own levels pointed to a narrower gap. So a place that symmetry doesn't fix is usually taken from those bands, and is only rough.", "Coordinates of k are in the reciprocal axes of the conventional cell."], "structure": {"cell": {"a": 4.865, "b": 10.997, "c": 11.697, "beta": 102.18}, "sites": [["C", "4e", 0.0093, 0.0408, 0.1686], ["C", "4e", 0.1593, 0.65, 0.1785], ["C", "4e", 0.2369, 0.0097, 0.3727], ["C", "4e", 0.3858, 0.6997, 0.2675], ["C", "4e", 0.3961, 0.6723, 0.3876], ["H", "4e", 0.1383, 0.5413, 0.9329], ["H", "4e", 0.1929, 0.5761, 0.4988], ["H", "4e", 0.263, 0.2293, 0.5465], ["H", "4e", 0.356, 0.551, 0.8285], ["H", "4e", 0.3761, 0.0788, 0.4202], ["H", "4e", 0.4326, 0.2075, 0.9398], ["O", "4e", 0.1215, 0.6753, 0.0743], ["O", "4e", 0.1782, 0.5278, 0.637], ["O", "4e", 0.2277, 0.183, 0.7012], ["N", "4e", 0.0203, 0.0675, 0.2838], ["N", "4e", 0.1978, 0.5963, 0.4127], ["N", "4e", 0.4128, 0.2153, 0.0257], ["N", "4e", 0.4283, 0.2305, 0.7734]], "relaxed_in": "r²SCAN+rVV10", "starting_structure": "a measured one from the Crystallography Open Database"}, "values": {"band_gap_eV": 3.03, "gap_type": "indirect, but nearly direct", "valence_top_at": "near k = (0.26, 0.01, 0.02)", "conduction_bottom_at": "zone-boundary point k = (0.5, 0, 0)", "least_direct_gap_eV": 3.04, "least_direct_gap_at": "zone-boundary point k = (0.5, 0, 0)", "band_gap_with_spin_orbit_eV": 3.03}, "ground_state": {"method": "r²SCAN+rVV10", "program": "dft", "energy_above_hull_meV_per_atom": 231, "band_gap_eV": 1.67, "magnetic_order": "none"}, "notes_on_the_results": {"notes": ["Spin–orbit coupling doesn't change the gap in r²SCAN on this structure, and so is taken not to change HSE06's."]}, "run_times": {"this_property": ["HSE06 single point with band energies (72 atoms, 20 k-points, bands at 7 k-points): 56 s on 32 vCPUs (Intel Xeon).", "r²SCAN single point, 2 runs (72 atoms): 10 s (20 k-points) and 39 s (72 k-points) on 16 vCPUs (Intel Xeon).", "r²SCAN single point with band energies, 3 runs (72 atoms, 20 k-points): from 22 s (bands at 30 k-points) to 44 s (bands at 70 k-points) on 16 vCPUs (Intel Xeon), summing to 90 s.", "r²SCAN+SOC single point with band energies (72 atoms, 20 k-points, with a search for the band edges over many further k-points): 51 s on 16 vCPUs (Intel Xeon).", "Together these used 81 vCPU-minutes.", "Of these, the runs added for a study of the band edges with spin–orbit coupling (methods run: r²SCAN, r²SCAN+SOC) used 51 vCPU-minutes.", "A calculation may also rest on runs that weren't added for it."]}}